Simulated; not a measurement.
{"formula": "LaMg3Bi3", "space_group": "R-3", "property": "point defect", "of": {"defect": "Ce on La's site"}, "method": {"name": "HSE06 supercell at one k-point, with the atoms held where r²SCAN+rVV10 left them after a search in PBEsol, and corrected for its size", "program": "VASP 6.6.1, with our DFT code for the band gap and the permittivities, and pydefect 0.10.1 for the correction", "known_error": "Levels of a 4f shell weren't checked against measurement, but in r²SCAN Eu's lay 1.1 and 2.9 eV nearer the valence band, in two crystals, than an empirical model of spectra puts them."}, "notes": ["Charges from +1 to −3 were calculated, in a supercell of 56 atoms whose images lie 12.2 Å apart. There, at one mean-value k-point, away from Γ, VASP relaxed 19 defect structures with PBEsol, and then, with r²SCAN+rVV10, the best at each charge that the defect held. A relaxation stops, often at its first step in the second functional, once it is predicted to gain under 4 meV more in the first or 8 meV in the second, and that gain is counted. One that runs out of steps may have up to 50 meV left. The size correction (after Kumagai and Oba) uses a static permittivity of 18 to 24 by axis.", "Only the nearest neighbours are listed, so longer bonds may be left out.", "The remaining notes are on the crystal's structure and ground state.", "Without spin–orbit coupling, the gap in r²SCAN+rVV10 of a compound of Pb, Bi or Po can be far wider than the real one, as it is in PbTe and Bi₂Te₃.", "With spin–orbit coupling a gap in r²SCAN+rVV10 is usually too narrow, so it needn't be nearer the real one than the gap without."], "values": {"host_band_gap_eV": 1.04, "stable_charges": [0], "transition_levels": []}, "structure": {"cell": {"a": 8.25, "c": 22.95}, "sites": [["La", "6c", 0, 0, 0.1663], ["Mg", "18f", 0.0022, 0.3343, 0.6235], ["Bi", "18f", 0.0014, 0.3319, 0.42]], "relaxed_in": "r²SCAN+rVV10", "starting_structure": "a guess, made by putting other elements into another crystal's structure, and relaxing or resizing it with learned potentials"}, "ground_state": {"method": "r²SCAN+rVV10", "program": "our DFT code", "energy_above_hull_meV_per_atom": 0, "magnetic_order": "none"}, "notes_on_the_results": {"notes": ["VASP then ran HSE06 on four of the defect's structures and on the perfect cell, with the atoms held. Those are the states that were stable in r²SCAN or might become so, with any other spin that lay lowest in PBEsol but that neither of the two could hold, and the hybrid hasn't tested any other charge. The valence-band top is the perfect cell's highest level, moved by r²SCAN's step from its k-point to the true top, and the gap of 1.0 eV is HSE06's by our DFT code. These values leave out spin–orbit coupling, which narrows the ground state's gap by 0.48 eV.", "The defect is neutral at every Fermi level, with no level found in the gap. No positive state was found to be stable in the gap. No negative state was found to be stable in the gap.", "Counting from the valence-band top, the study from r²SCAN+rVV10's energies, in the same gap, has no level in the gap.", "At a charge of 0, with one unpaired electron and 97% of the atoms' spin on one Ce, it has 6 Bi at 3.29 to 3.31 Å and 6 Mg at 3.94 Å, where La had 6 Bi at 3.31 Å and 6 Mg at 3.94 to 3.97 Å.", "In HSE06 some of the charge is in a band at a charge of −1 and −3, so those are left out.", "Where Ce has a partly filled d or f shell, its levels are less sure, since its structures and spins come from semilocal functionals, and a hybrid too can misplace such a shell. Spin–orbit coupling is left out, though it is strong in the f shell of Ce. Much of the conduction-band bottom lies on La, whose 4f levels r²SCAN+rVV10 misplaces, so the defect's levels are less sure than usual."]}, "run_times": {"this_property": ["Our DFT code, r²SCAN single point, 2 runs (14 atoms): 7 s (25 k-points) and 18 s (98 k-points) on 4 vCPUs (AMD EPYC).", "Our DFT code, r²SCAN single point with band energies, 2 runs (14 atoms, 25 k-points): 8 s (bands at 32 k-points) and 15 s (bands at 44 k-points) on 16 vCPUs (AMD EPYC).", "Our DFT code, r²SCAN single point with band energies (14 atoms, 25 k-points, bands at 15 k-points): 11 s on 4 vCPUs (AMD EPYC).", "Our DFT code, HSE06 single point with band energies (14 atoms, 50 k-points, bands at 1 k-point): 2.5 min on 16 vCPUs (AMD EPYC).", "Our DFT code, r²SCAN single point with band energies (14 atoms, 50 k-points, bands at 4 k-points): 26 s on 4 vCPUs (Intel Xeon).", "Our DFT code, r²SCAN DFPT Γ-point phonons, permittivity and Born charges with their ground state (14 atoms, 4×4×4 k-mesh, 6×6×6 k-mesh for the density and further k-points of its own for the field's response): 3.4 min on 16 vCPUs (AMD EPYC).", "pydefect, finite-size charge corrections, 24 runs: 2 to 4 s each on 4 vCPUs, summing to 56 s.", "Its runs, timed or not, include those on the perfect crystal, and the semilocal search for the defect's structures."]}}